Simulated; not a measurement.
{"formula": "MgFeIrO6", "space_group": "P-31c", "property": "shifts of the vibrations at Γ with pressure", "method": {"name": "harmonic modes at Γ, from force constants by displacements in r²SCAN+U, in cells with 2% less and more volume, with the shape and atoms relaxed, in the same magnetic order", "program": "The DFT code, with our own scripts for the modes and their slopes", "known_error": "In our only test on a metal, Sb, the slope was nearly twice the measured one, while in 14 insulators without moments, half of 62 measured slopes, all under 10 cm⁻¹ per GPa, were met within 0.4."}, "notes": ["A Grüneisen parameter is −d ln ν/d ln V, and a slope is that times the frequency over the bulk modulus, both at zero pressure and 0 K.", "In our tests, two codes' Grüneisen parameters differed by up to 0.15 for lines above 170 cm⁻¹, and mostly by up to 0.4 for those from 90 to 150, and none under 90 was compared. For a line near 90 cm⁻¹ that pressure softens fast, they were −5.9 and −4.4.", "In our tests on 20 non-magnetic metals in r²SCAN, 1.5 times the k-points along each axis changed the highest line's Grüneisen parameter by 3% or less in 18, and by 10 and 14% in the other two.", "The k-points can move a metal's low modes far: in our tests a denser mesh raised one by half in one metal, and made a large imaginary one real in another.", "The values leave out spin–orbit coupling.", "The remaining notes are on the crystal's structure and ground state.", "The magnetic orders were compared without spin–orbit coupling, which is strong on Ir, and can change which is lowest.", "r²SCAN+U can choose the wrong magnetic order, or give one to a crystal that really has none."], "caution": "Some of these results are doubtful; see the notes after them.", "structure": {"cell": {"a": 4.996, "c": 8.608}, "sites": [["Mg", "2c", "1/3", "2/3", 0.25], ["Fe", "2b", 0, 0, 0], ["Ir", "2d", "2/3", "1/3", 0.25], ["O", "12i", 0.0205, 0.3509, 0.6265]], "relaxed_in": "r²SCAN+U (U = 2.5 eV on Fe)", "starting_structure": "a calculated one from the Alexandria database"}, "values": {"highest_mode_slope_cm-1_per_GPa": 3.5, "highest_mode_gruneisen_parameter": 0.78, "least_gruneisen_parameter_of_modes_from_50_cm-1": 0.08, "modes": [{"frequency_cm-1": 112, "symmetry": "Eg", "allowed_in": "Raman", "gruneisen_parameter": 2.1, "slope_cm-1_per_GPa": 1.4, "kinetic_energy_and_motion": "Ir 66%, O 27%"}, {"frequency_cm-1": 135, "symmetry": "A2g", "allowed_in": "neither Raman nor infrared", "gruneisen_parameter": 1.1, "slope_cm-1_per_GPa": 0.8, "kinetic_energy_and_motion": "Ir 79%, O 17%"}, {"frequency_cm-1": 168, "symmetry": "Eu", "allowed_in": "infrared", "gruneisen_parameter": 3.1, "slope_cm-1_per_GPa": 3.2, "kinetic_energy_and_motion": "Fe 83%"}, {"frequency_cm-1": 172, "symmetry": "A2u", "allowed_in": "infrared", "gruneisen_parameter": 2.78, "slope_cm-1_per_GPa": 2.9, "kinetic_energy_and_motion": "Mg 59%, O 20%, Ir 15%"}, {"frequency_cm-1": 191, "symmetry": "A1u", "allowed_in": "neither Raman nor infrared", "gruneisen_parameter": 2.79, "slope_cm-1_per_GPa": 3.2, "kinetic_energy_and_motion": "Fe 99%"}, {"frequency_cm-1": 196, "symmetry": "A2u", "allowed_in": "infrared", "gruneisen_parameter": 1.47, "slope_cm-1_per_GPa": 1.7, "kinetic_energy_and_motion": "Fe 69%, O 21%"}, {"frequency_cm-1": 215, "symmetry": "A2g", "allowed_in": "neither Raman nor infrared", "gruneisen_parameter": 1.62, "slope_cm-1_per_GPa": 2.1, "kinetic_energy_and_motion": "Mg 79%, O 20%"}, {"frequency_cm-1": 216, "symmetry": "Eu", "allowed_in": "infrared", "gruneisen_parameter": 2.58, "slope_cm-1_per_GPa": 3.4, "kinetic_energy_and_motion": "Fe 62%, O 31%"}, {"frequency_cm-1": 226, "symmetry": "Eu", "allowed_in": "infrared", "gruneisen_parameter": 0.77, "slope_cm-1_per_GPa": 1.0, "kinetic_energy_and_motion": "O 64%, Fe 25%"}, {"frequency_cm-1": 256, "symmetry": "Eg", "allowed_in": "Raman", "gruneisen_parameter": 0.55, "slope_cm-1_per_GPa": 0.8, "kinetic_energy_and_motion": "O 94%"}, {"frequency_cm-1": 326, "symmetry": "A2u", "allowed_in": "infrared", "gruneisen_parameter": 1.09, "slope_cm-1_per_GPa": 2.1, "kinetic_energy_and_motion": "O 75%, Ir 15%"}, {"frequency_cm-1": 329, "symmetry": "Eu", "allowed_in": "infrared", "gruneisen_parameter": 0.25, "slope_cm-1_per_GPa": 0.5, "kinetic_energy_and_motion": "O 82%"}, {"frequency_cm-1": 337, "symmetry": "Eg", "allowed_in": "Raman", "gruneisen_parameter": 0.73, "slope_cm-1_per_GPa": 1.5, "kinetic_energy_and_motion": "O 81%, Ir 19%"}, {"frequency_cm-1": 349, "symmetry": "A2g", "allowed_in": "neither Raman nor infrared", "gruneisen_parameter": 0.65, "slope_cm-1_per_GPa": 1.4, "kinetic_energy_and_motion": "O 89%"}, {"frequency_cm-1": 356, "symmetry": "Eg", "allowed_in": "Raman", "gruneisen_parameter": 0.91, "slope_cm-1_per_GPa": 1.9, "kinetic_energy_and_motion": "Mg 57%, O 35%"}, {"frequency_cm-1": 363, "symmetry": "Eu", "allowed_in": "infrared", "gruneisen_parameter": 1.17, "slope_cm-1_per_GPa": 2.5, "kinetic_energy_and_motion": "Mg 54%, O 23%, Ir 18%"}, {"frequency_cm-1": 399, "symmetry": "A1u", "allowed_in": "neither Raman nor infrared", "gruneisen_parameter": 0.08, "slope_cm-1_per_GPa": 0.2, "kinetic_energy_and_motion": "O 100%"}, {"frequency_cm-1": 419, "symmetry": "Eu", "allowed_in": "infrared", "gruneisen_parameter": 2.1, "slope_cm-1_per_GPa": 5.3, "kinetic_energy_and_motion": "O 91%"}, {"frequency_cm-1": 433, "symmetry": "A1g", "allowed_in": "Raman", "gruneisen_parameter": 0.49, "slope_cm-1_per_GPa": 1.3, "kinetic_energy_and_motion": "O 100%"}, {"frequency_cm-1": 433, "symmetry": "Eg", "allowed_in": "Raman", "gruneisen_parameter": 1.65, "slope_cm-1_per_GPa": 4.3, "kinetic_energy_and_motion": "O 95%"}, {"frequency_cm-1": 456, "symmetry": "A2u", "allowed_in": "infrared", "gruneisen_parameter": 2.04, "slope_cm-1_per_GPa": 5.6, "kinetic_energy_and_motion": "O 65%, Mg 31%"}, {"frequency_cm-1": 496, "symmetry": "A2g", "allowed_in": "neither Raman nor infrared", "gruneisen_parameter": 1.56, "slope_cm-1_per_GPa": 4.7, "kinetic_energy_and_motion": "O 84%, Mg 16%"}, {"frequency_cm-1": 501, "symmetry": "A1u", "allowed_in": "neither Raman nor infrared", "gruneisen_parameter": 1.62, "slope_cm-1_per_GPa": 4.9, "kinetic_energy_and_motion": "O 99%; stretches Fe–O"}, {"frequency_cm-1": 503, "symmetry": "Eg", "allowed_in": "Raman", "gruneisen_parameter": 1.61, "slope_cm-1_per_GPa": 4.9, "kinetic_energy_and_motion": "O 81%, Mg 18%"}, {"frequency_cm-1": 504, "symmetry": "Eu", "allowed_in": "infrared", "gruneisen_parameter": 1.47, "slope_cm-1_per_GPa": 4.5, "kinetic_energy_and_motion": "O 78%, Mg 18%"}, {"frequency_cm-1": 516, "symmetry": "A1g", "allowed_in": "Raman", "gruneisen_parameter": 1.31, "slope_cm-1_per_GPa": 4.1, "kinetic_energy_and_motion": "O 100%"}, {"frequency_cm-1": 569, "symmetry": "Eg", "allowed_in": "Raman", "gruneisen_parameter": 1.63, "slope_cm-1_per_GPa": 5.6, "kinetic_energy_and_motion": "O 93%; stretches Ir–O and Fe–O"}, {"frequency_cm-1": 575, "symmetry": "A2u", "allowed_in": "infrared", "gruneisen_parameter": 1.06, "slope_cm-1_per_GPa": 3.7, "kinetic_energy_and_motion": "O 93%; stretches Ir–O"}, {"frequency_cm-1": 580, "symmetry": "Eu", "allowed_in": "infrared", "gruneisen_parameter": 1.53, "slope_cm-1_per_GPa": 5.3, "kinetic_energy_and_motion": "O 96%; stretches Ir–O"}, {"frequency_cm-1": 605, "symmetry": "Eg", "allowed_in": "Raman", "gruneisen_parameter": 1.23, "slope_cm-1_per_GPa": 4.5, "kinetic_energy_and_motion": "O 93%; stretches Ir–O"}, {"frequency_cm-1": 630, "symmetry": "Eu", "allowed_in": "infrared", "gruneisen_parameter": 1.39, "slope_cm-1_per_GPa": 5.2, "kinetic_energy_and_motion": "O 94%; stretches Ir–O and Fe–O"}, {"frequency_cm-1": 641, "symmetry": "A1u", "allowed_in": "neither Raman nor infrared", "gruneisen_parameter": 0.84, "slope_cm-1_per_GPa": 3.2, "kinetic_energy_and_motion": "O 100%; stretches Ir–O"}, {"frequency_cm-1": 723, "symmetry": "A2g", "allowed_in": "neither Raman nor infrared", "gruneisen_parameter": 0.85, "slope_cm-1_per_GPa": 3.7, "kinetic_energy_and_motion": "O 90%; stretches Ir–O"}, {"frequency_cm-1": 740, "symmetry": "A1g", "allowed_in": "Raman", "gruneisen_parameter": 0.78, "slope_cm-1_per_GPa": 3.5, "kinetic_energy_and_motion": "O 100%; stretches Ir–O"}], "bulk_modulus_GPa": 167, "percent_change_of_axes_for_1_percent_of_volume": {"a": 0.27, "c": 0.45}}, "ground_state": {"method": "r²SCAN+U", "program": "dft", "energy_above_hull_meV_per_atom": 122, "magnetic_order": "ferrimagnetic"}, "notes_on_the_results": {"notes": ["If it's really a metal, free electrons largely hide the infrared lines.", "A separate calculation of its harmonic spectrum, by frozen waves, found no imaginary mode at its own wavevectors.", "The remaining notes are on the crystal's structure and ground state.", "The crystal comes out as a metal with its U, which suits insulators: a U favours moments, and an order of charges or orbitals that would open a gap can be missed.", "Spin–orbit coupling takes the ground state's density of states at the Fermi level from 0.28 to 0.35 per eV per atom."]}, "run_times": {"this_property": ["r²SCAN+U relaxation in a fixed cell, 5 runs (18 atoms, 600 k-points, spin-polarised): from 22 s (1 step) to 53 s (4 steps) on 16 vCPUs (AMD EPYC), summing to 2.8 min.", "r²SCAN+U finite-difference Γ-point phonons with their ground state, 3 runs (18 atoms, 600 k-points, spin-polarised): 12 to 29 min each on 16 vCPUs, summing to 66 min.", "Together these used 18 vCPU-hours."]}}